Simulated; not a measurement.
{"formula": "Sb2S3", "space_group": "P-1", "property": "infrared spectrum", "method": {"name": "r²SCAN+rVV10, from the harmonic vibrations at Γ and the Born charges, with the response to a field in r²SCAN", "program": "dft", "known_error": "In our tests of r²SCAN on 200 measured infrared and Raman lines of 41 crystals, half of the frequencies were within 1.6% and nine in ten within 7%, soft ones worst, but no intensity was compared with a measurement."}, "notes": ["By symmetry, the optical modes are 30Ag, seen in Raman spectra alone; and 27Au, seen in infrared spectra alone.", "Only a few kinds of bond are examined in naming a mode's motion, so it may also stretch others.", "The lines are at their harmonic, transverse frequencies. Stability away from Γ wasn't calculated. Intensities are areas, averaged over directions and for a mole of the formula as it's written. A relative one has the largest as 100, and is null where symmetry forbids the line. Only the main shares of the kinetic energy are given.", "The values leave out spin–orbit coupling.", "The remaining notes are on the crystal's structure and ground state.", "The gap in r²SCAN+rVV10 is typically 20 to 30% too narrow, by our tests."], "caution": "The crystal's structure or ground state is in some doubt; see the notes after the results.", "values": {"infrared_active_lines": 27, "strongest_line_cm-1": 272, "its_intensity_km_per_mol": 581, "total_intensity_km_per_mol": 1664, "highest_polar_longitudinal_frequency_cm-1": 351, "lines": [{"frequency_cm-1": 23, "symmetry": "Ag", "relative_intensity": null, "raman_active": true, "kinetic_energy": "Sb 71%, S 29%"}, {"frequency_cm-1": 33, "symmetry": "Ag", "relative_intensity": null, "raman_active": true, "kinetic_energy": "Sb 72%, S 28%"}, {"frequency_cm-1": 42, "symmetry": "Ag", "relative_intensity": null, "raman_active": true, "kinetic_energy": "Sb 69%, S 31%"}, {"frequency_cm-1": 44, "symmetry": "Au", "relative_intensity": 0, "raman_active": false, "kinetic_energy": "Sb 70%, S 30%"}, {"frequency_cm-1": 48, "symmetry": "Ag", "relative_intensity": null, "raman_active": true, "kinetic_energy": "Sb 79%, S 21%"}, {"frequency_cm-1": 51, "symmetry": "Au", "relative_intensity": 0, "raman_active": false, "kinetic_energy": "Sb 79%, S 21%"}, {"frequency_cm-1": 52, "symmetry": "Ag", "relative_intensity": null, "raman_active": true, "kinetic_energy": "Sb 74%, S 26%"}, {"frequency_cm-1": 56, "symmetry": "Ag", "relative_intensity": null, "raman_active": true, "kinetic_energy": "Sb 77%, S 23%"}, {"frequency_cm-1": 57, "symmetry": "Au", "relative_intensity": 0, "raman_active": false, "kinetic_energy": "Sb 74%, S 26%"}, {"frequency_cm-1": 70, "symmetry": "Au", "relative_intensity": 0, "raman_active": false, "kinetic_energy": "S 55%, Sb 45%"}, {"frequency_cm-1": 73, "symmetry": "Ag", "relative_intensity": null, "raman_active": true, "kinetic_energy": "S 69%, Sb 31%"}, {"frequency_cm-1": 80, "symmetry": "Au", "relative_intensity": 0, "raman_active": false, "kinetic_energy": "Sb 51%, S 49%"}, {"frequency_cm-1": 84, "symmetry": "Ag", "relative_intensity": null, "raman_active": true, "kinetic_energy": "S 60%, Sb 40%"}, {"frequency_cm-1": 89, "symmetry": "Au", "relative_intensity": 3, "raman_active": false, "kinetic_energy": "Sb 55%, S 45%"}, {"frequency_cm-1": 95, "symmetry": "Ag", "relative_intensity": null, "raman_active": true, "kinetic_energy": "Sb 67%, S 33%"}, {"frequency_cm-1": 98, "symmetry": "Ag", "relative_intensity": null, "raman_active": true, "kinetic_energy": "Sb 66%, S 34%"}, {"frequency_cm-1": 101, "symmetry": "Au", "relative_intensity": 2, "raman_active": false, "kinetic_energy": "Sb 66%, S 34%"}, {"frequency_cm-1": 102, "symmetry": "Ag", "relative_intensity": null, "raman_active": true, "kinetic_energy": "Sb 71%, S 29%"}, {"frequency_cm-1": 107, "symmetry": "Au", "relative_intensity": 0, "raman_active": false, "kinetic_energy": "Sb 71%, S 29%"}, {"frequency_cm-1": 110, "symmetry": "Ag", "relative_intensity": null, "raman_active": true, "kinetic_energy": "Sb 73%, S 27%"}, {"frequency_cm-1": 110, "symmetry": "Au", "relative_intensity": 0, "raman_active": false, "kinetic_energy": "Sb 58%, S 42%"}, {"frequency_cm-1": 121, "symmetry": "Au", "relative_intensity": 3, "raman_active": false, "kinetic_energy": "S 74%, Sb 26%"}, {"frequency_cm-1": 121, "symmetry": "Ag", "relative_intensity": null, "raman_active": true, "kinetic_energy": "S 56%, Sb 44%"}, {"frequency_cm-1": 126, "symmetry": "Ag", "relative_intensity": null, "raman_active": true, "kinetic_energy": "S 56%, Sb 44%"}, {"frequency_cm-1": 127, "symmetry": "Au", "relative_intensity": 0, "raman_active": false, "kinetic_energy": "S 50%, Sb 50%"}, {"frequency_cm-1": 128, "symmetry": "Au", "relative_intensity": 3, "raman_active": false, "kinetic_energy": "Sb 57%, S 43%"}, {"frequency_cm-1": 135, "symmetry": "Ag", "relative_intensity": null, "raman_active": true, "kinetic_energy": "S 53%, Sb 47%"}, {"frequency_cm-1": 139, "symmetry": "Au", "relative_intensity": 2, "raman_active": false, "kinetic_energy": "S 70%, Sb 30%"}, {"frequency_cm-1": 141, "symmetry": "Ag", "relative_intensity": null, "raman_active": true, "kinetic_energy": "S 64%, Sb 36%"}, {"frequency_cm-1": 142, "symmetry": "Ag", "relative_intensity": null, "raman_active": true, "kinetic_energy": "S 68%, Sb 32%"}, {"frequency_cm-1": 142, "symmetry": "Au", "relative_intensity": 0, "raman_active": false, "kinetic_energy": "S 61%, Sb 39%"}, {"frequency_cm-1": 157, "symmetry": "Au", "relative_intensity": 7, "raman_active": false, "kinetic_energy": "S 78%, Sb 22%"}, {"frequency_cm-1": 157, "symmetry": "Ag", "relative_intensity": null, "raman_active": true, "kinetic_energy": "S 82%, Sb 18%"}, {"frequency_cm-1": 272, "symmetry": "Au", "relative_intensity": 100, "raman_active": false, "kinetic_energy": "S 84%, Sb 16%", "motion": "stretches Sb–S"}, {"frequency_cm-1": 273, "symmetry": "Au", "relative_intensity": 69, "raman_active": false, "kinetic_energy": "S 84%, Sb 16%", "motion": "stretches Sb–S"}, {"frequency_cm-1": 275, "symmetry": "Ag", "relative_intensity": null, "raman_active": true, "kinetic_energy": "S 85%", "motion": "stretches Sb–S"}, {"frequency_cm-1": 278, "symmetry": "Ag", "relative_intensity": null, "raman_active": true, "kinetic_energy": "S 85%, Sb 15%", "motion": "stretches Sb–S"}, {"frequency_cm-1": 285, "symmetry": "Ag", "relative_intensity": null, "raman_active": true, "kinetic_energy": "S 81%, Sb 19%", "motion": "stretches Sb–S"}, {"frequency_cm-1": 286, "symmetry": "Ag", "relative_intensity": null, "raman_active": true, "kinetic_energy": "S 85%", "motion": "stretches Sb–S"}, {"frequency_cm-1": 287, "symmetry": "Au", "relative_intensity": 25, "raman_active": false, "kinetic_energy": "S 82%, Sb 18%", "motion": "stretches Sb–S"}, {"frequency_cm-1": 290, "symmetry": "Au", "relative_intensity": 8, "raman_active": false, "kinetic_energy": "S 84%, Sb 16%", "motion": "stretches Sb–S"}, {"frequency_cm-1": 294, "symmetry": "Au", "relative_intensity": 8, "raman_active": false, "kinetic_energy": "S 81%, Sb 19%", "motion": "stretches Sb–S"}, {"frequency_cm-1": 294, "symmetry": "Ag", "relative_intensity": null, "raman_active": true, "kinetic_energy": "S 83%, Sb 17%", "motion": "stretches Sb–S"}, {"frequency_cm-1": 297, "symmetry": "Au", "relative_intensity": 3, "raman_active": false, "kinetic_energy": "S 82%, Sb 18%", "motion": "stretches Sb–S"}, {"frequency_cm-1": 305, "symmetry": "Au", "relative_intensity": 39, "raman_active": false, "kinetic_energy": "S 80%, Sb 20%", "motion": "stretches Sb–S"}, {"frequency_cm-1": 307, "symmetry": "Ag", "relative_intensity": null, "raman_active": true, "kinetic_energy": "S 83%, Sb 17%", "motion": "stretches Sb–S"}, {"frequency_cm-1": 320, "symmetry": "Ag", "relative_intensity": null, "raman_active": true, "kinetic_energy": "S 87%", "motion": "stretches Sb–S"}, {"frequency_cm-1": 321, "symmetry": "Au", "relative_intensity": 2, "raman_active": false, "kinetic_energy": "S 88%", "motion": "stretches Sb–S"}, {"frequency_cm-1": 324, "symmetry": "Ag", "relative_intensity": null, "raman_active": true, "kinetic_energy": "S 82%, Sb 18%", "motion": "stretches Sb–S"}, {"frequency_cm-1": 327, "symmetry": "Au", "relative_intensity": 1, "raman_active": false, "kinetic_energy": "S 85%", "motion": "stretches Sb–S"}, {"frequency_cm-1": 331, "symmetry": "Ag", "relative_intensity": null, "raman_active": true, "kinetic_energy": "S 86%", "motion": "stretches Sb–S"}, {"frequency_cm-1": 331, "symmetry": "Au", "relative_intensity": 1, "raman_active": false, "kinetic_energy": "S 83%, Sb 17%", "motion": "stretches Sb–S"}, {"frequency_cm-1": 337, "symmetry": "Ag", "relative_intensity": null, "raman_active": true, "kinetic_energy": "S 83%, Sb 17%", "motion": "stretches Sb–S"}, {"frequency_cm-1": 339, "symmetry": "Au", "relative_intensity": 5, "raman_active": false, "kinetic_energy": "S 88%", "motion": "stretches Sb–S"}, {"frequency_cm-1": 345, "symmetry": "Ag", "relative_intensity": null, "raman_active": true, "kinetic_energy": "S 87%", "motion": "stretches Sb–S"}, {"frequency_cm-1": 347, "symmetry": "Ag", "relative_intensity": null, "raman_active": true, "kinetic_energy": "S 85%", "motion": "stretches Sb–S"}, {"frequency_cm-1": 350, "symmetry": "Au", "relative_intensity": 0, "raman_active": false, "kinetic_energy": "S 86%", "motion": "stretches Sb–S"}]}, "structure": {"cell": {"a": 6.211, "b": 8.804, "c": 10.501, "alpha": 100.19, "beta": 97.85, "gamma": 89.09}, "sites": [["Sb", "2i", 0.0624, 0.1378, 0.1507], ["Sb", "2i", 0.1632, 0.8184, 0.3454], ["Sb", "2i", 0.42, 0.6965, 0.6632], ["Sb", "2i", 0.3882, 0.3664, 0.8343], ["S", "2i", 0.0593, 0.0904, 0.3766], ["S", "2i", 0.0383, 0.27, 0.8752], ["S", "2i", 0.2321, 0.394, 0.2366], ["S", "2i", 0.2777, 0.4308, 0.6141], ["S", "2i", 0.3106, 0.7678, 0.8841], ["S", "2i", 0.4879, 0.892, 0.2608]], "relaxed_in": "r²SCAN+rVV10", "starting_structure": "a guess, made by putting other elements into another crystal's structure, and relaxing or resizing it with learned potentials"}, "ground_state": {"method": "r²SCAN+rVV10", "program": "dft", "energy_above_hull_meV_per_atom": 39, "magnetic_order": "none"}, "notes_on_the_results": {"notes": ["The Born charges, as means over directions and each element's atoms, are 2.81 for Sb and −1.87 for S. A line's dipole needn't follow from the mean Born charges, since their principal values run from 1.66 to 3.76 for Sb and from −3.35 to −0.57 for S.", "The remaining notes are on the crystal's structure and ground state.", "The crystal lies 39 meV per atom above another structure of this formula, one from the Materials Project in space group Pnma, whose strongest bonds, judged by their lengths, form chains."]}, "run_times": {"this_property": ["r²SCAN+rVV10 finite-difference Γ-point phonons with their ground state (20 atoms, 36 k-points): 7.7 min on 16 vCPUs (AMD EPYC).", "r²SCAN DFPT permittivity and Born charges with their ground state (20 atoms, 36 k-points, further k-points of its own for the field's response): 57 s on 16 vCPUs (AMD EPYC).", "Together these used 2.3 vCPU-hours."]}}